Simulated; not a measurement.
{"formula": "CrFe2Ir", "space_group": "I4/mmm", "property": "electric field gradients and quadrupole couplings", "method": {"name": "r²SCAN", "program": "dft", "known_error": "These runs use the DFT code's usual PAW data, as the ground state did."}, "notes": ["The gradients are for atoms at rest. Vzz is the tensor's principal value of largest size. A coupling is the size of eQVzz/h, for the isotope's tabulated quadrupole moment Q (Stone, IAEA, INDC(NDS)-0833, 2021).", "Spin–orbit coupling is left out, which can move the gradients at and beside Ir. In our tests it moved some heavy elements' by next to nothing, and Bi's in Bi₂Se₃ by over half.", "The gradients are those of the magnetic state, whose order, uneven filling of the orbitals or slight distortion can give a site a gradient or an asymmetry that the structure's symmetry forbids. Where it makes a site's atoms differ, the largest is given. An NQR line leaves out the hyperfine field of that order, which would split it.", "The remaining notes are on the crystal's structure and ground state.", "r²SCAN puts the magnetic metals Cr, Fe and Co too low in energy beside many of their compounds, so one that has been made can seem unstable, most of all where that element is among its competing phases.", "r²SCAN can give a metal moments that are too large, or that the real one lacks, and can choose the wrong order."], "caution": "Some of these results are doubtful; see the notes after them.", "structure": {"cell": {"a": 3.732, "c": 7.475}, "sites": [["Cr", "2a", 0, 0, 0], ["Fe", "4d", 0, 0.5, 0.25], ["Ir", "2b", 0, 0, 0.5]], "relaxed_in": "r²SCAN", "starting_structure": "a calculated one from the Alexandria database"}, "values": {"sites": {"Cr": {"Vzz_1e21_V_per_m2": 1.79, "asymmetry": 0.0, "isotope": "53Cr", "quadrupole_coupling_size_MHz": 6.51, "highest_NQR_line_MHz": 3.25}, "Fe": {"Vzz_1e21_V_per_m2": 1.86, "asymmetry": 0.0}, "Ir": {"Vzz_1e21_V_per_m2": -15.4, "asymmetry": 0.0, "Vzz_axis": "along c", "isotope": "191Ir", "quadrupole_coupling_size_MHz": 303, "highest_NQR_line_MHz": 151}}}, "ground_state": {"method": "r²SCAN", "program": "dft", "energy_above_hull_meV_per_atom": 71, "magnetic_order": "ferrimagnetic"}, "notes_on_the_results": {"notes": ["By Löwdin's projections in the DFT code, Ir's d orbitals hold 8.17 electrons, and dxy + dx²−y² − (dxz + dyz)/2 − dz² is −0.02, with z along the axis of Vzz. These counts move charge from anions to cations, so they compare only between sites with like neighbours, and to about 0.03 electron. A positive imbalance makes Vzz more positive, but uneven p orbitals, which aren't counted, often outweigh it.", "The gradient at Ir is less sure than the known error says.", "At Cr and Fe, a coarser mesh of k-points may change the gradient by up to a quarter, or by 0.04 × 10²¹ V/m² where it is small."]}, "run_times": {"this_property": ["r²SCAN single point with electric field gradients (4 atoms, 21,296 k-points, spin-polarised): 70 s on 16 vCPUs (Intel Xeon).", "r²SCAN single point with electric field gradients on a coarser k-mesh as a check (4 atoms, 7,776 k-points, spin-polarised): 2.5 min on 4 vCPUs (Intel Xeon).", "r²SCAN single point (4 atoms, 3,888 k-points, spin-polarised): 66 s on 4 vCPUs (AMD EPYC).", "Together these used 33 vCPU-minutes."]}}